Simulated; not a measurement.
{"formula": "C8H12Cl4FeN6", "space_group": "P-1", "property": "electric field gradients and quadrupole couplings", "method": {"name": "r²SCAN+rVV10", "program": "dft", "known_error": "In our tests on 74 crystals, none a known magnet or with a U, 83 quadrupole couplings lay typically 10% from the measured ones, but small ones can be far off, and in four salts with nearly degenerate d orbitals Fe's Mössbauer splittings were mostly 1.6 to 3 times too large."}, "notes": ["The gradients are for atoms at rest. Vzz is the tensor's principal value of largest size. A coupling is the size of eQVzz/h, for the isotope's tabulated quadrupole moment Q (Stone, IAEA, INDC(NDS)-0833, 2021). A site's number counts its element's sites in the structure's order.", "The gradients are those of the magnetic state, whose order, uneven filling of the orbitals or slight distortion can give a site a gradient or an asymmetry that the structure's symmetry forbids. Where it makes a site's atoms differ, the largest is given. An NQR line leaves out the hyperfine field of that order, which would split it.", "Our tests had no ²H, and no ¹⁴N in a molecule. Where water or a CH₃, NH₃ or NH₄ group turns, a measured coupling is an average, and can be far smaller.", "The remaining notes are on the crystal's structure and ground state.", "Without a U, the gap in r²SCAN+rVV10 of a compound with moments on an open d shell can be several times too narrow.", "r²SCAN+rVV10 can choose the wrong magnetic order, or give one to a crystal that really has none."], "values": {"sites": {"Fe": {"Vzz_1e21_V_per_m2": 15.2, "asymmetry": 0.4}, "C1": {"Vzz_1e21_V_per_m2": -2.36, "asymmetry": 0.31}, "C2": {"Vzz_1e21_V_per_m2": -2.54, "asymmetry": 0.79}, "C3": {"Vzz_1e21_V_per_m2": -3.66, "asymmetry": 0.55}, "C4": {"Vzz_1e21_V_per_m2": -2.23, "asymmetry": 0.76}, "N1": {"Vzz_1e21_V_per_m2": -6.72, "asymmetry": 0.47, "isotope": "14N", "quadrupole_coupling_size_MHz": 3.32, "highest_NQR_line_MHz": 2.88}, "N2": {"Vzz_1e21_V_per_m2": -7.77, "asymmetry": 0.39, "isotope": "14N", "quadrupole_coupling_size_MHz": 3.84, "highest_NQR_line_MHz": 3.25}, "N3": {"Vzz_1e21_V_per_m2": -4.06, "asymmetry": 0.61, "isotope": "14N", "quadrupole_coupling_size_MHz": 2.01, "highest_NQR_line_MHz": 1.81}, "H1": {"Vzz_1e21_V_per_m2": 3.36, "asymmetry": 0.17, "isotope": "2H", "quadrupole_coupling_size_MHz": 0.232, "highest_NQR_line_MHz": 0.184}, "H2": {"Vzz_1e21_V_per_m2": 2.84, "asymmetry": 0.09, "isotope": "2H", "quadrupole_coupling_size_MHz": 0.196, "highest_NQR_line_MHz": 0.152}, "H3": {"Vzz_1e21_V_per_m2": 3.02, "asymmetry": 0.19, "isotope": "2H", "quadrupole_coupling_size_MHz": 0.209, "highest_NQR_line_MHz": 0.167}, "H4": {"Vzz_1e21_V_per_m2": 3.05, "asymmetry": 0.18, "isotope": "2H", "quadrupole_coupling_size_MHz": 0.211, "highest_NQR_line_MHz": 0.168}, "H5": {"Vzz_1e21_V_per_m2": 2.74, "asymmetry": 0.07, "isotope": "2H", "quadrupole_coupling_size_MHz": 0.189, "highest_NQR_line_MHz": 0.145}, "H6": {"Vzz_1e21_V_per_m2": 2.69, "asymmetry": 0.1, "isotope": "2H", "quadrupole_coupling_size_MHz": 0.186, "highest_NQR_line_MHz": 0.145}, "Cl1": {"Vzz_1e21_V_per_m2": 7.34, "asymmetry": 0.12, "Vzz_axis": "towards a neighbouring Fe", "isotope": "35Cl", "quadrupole_coupling_size_MHz": 14.5, "highest_NQR_line_MHz": 7.26}, "Cl2": {"Vzz_1e21_V_per_m2": 6.07, "asymmetry": 0.31, "Vzz_axis": "at 65° to the line to its nearest atom, an H", "isotope": "35Cl", "quadrupole_coupling_size_MHz": 12.0, "highest_NQR_line_MHz": 6.09}}}, "structure": {"cell": {"a": 7.131, "b": 7.208, "c": 7.864, "alpha": 114.82, "beta": 110.24, "gamma": 97.71}, "sites": [["Fe", "1a", 0, 0, 0], ["C", "2i", 0.2445, 0.3067, 0.4749], ["C", "2i", 0.3789, 0.7676, 0.4704], ["C", "2i", 0.41, 0.4077, 0.67], ["C", "2i", 0.4465, 0.1366, 0.3291], ["N", "2i", 0.1995, 0.8096, 0.4443], ["N", "2i", 0.2637, 0.1701, 0.3034], ["N", "2i", 0.4043, 0.6308, 0.3049], ["H", "2i", 0.0762, 0.7461, 0.3004], ["H", "2i", 0.0948, 0.3348, 0.4495], ["H", "2i", 0.1885, 0.9172, 0.5731], ["H", "2i", 0.2812, 0.5557, 0.1575], ["H", "2i", 0.403, 0.5214, 0.8093], ["H", "2i", 0.4621, 0.0298, 0.1922], ["Cl", "2i", 0.1193, 0.6869, 0.9153], ["Cl", "2i", 0.2176, 0.1506, 0.8728]], "relaxed_in": "r²SCAN+rVV10", "starting_structure": "a measured one from the Crystallography Open Database"}, "ground_state": {"method": "r²SCAN+rVV10", "program": "dft", "energy_above_hull_meV_per_atom": 159, "magnetic_order": "antiferromagnetic"}, "notes_on_the_results": {"notes": ["By Löwdin's projections, Cl1's p orbital along the axis of Vzz holds 1.82 electrons, and the two across it 1.93 each on average; Cl2's p orbital along the axis of Vzz holds 1.83 electrons, and the two across it 1.92 each on average. These counts move charge from anions to cations, so they compare only between sites with like neighbours, and to about 0.03 electron. In our tests an imbalance of under 0.2 electron followed the gradient poorly."]}, "run_times": {"this_property": ["r²SCAN+rVV10 single point with electric field gradients (62 atoms, 75 k-points, spin-polarised): 1.8 min on 16 vCPUs (AMD EPYC).", "r²SCAN+rVV10 single point (62 atoms, 75 k-points, spin-polarised): 2.1 min on 16 vCPUs (AMD EPYC).", "Together these used 62 vCPU-minutes."]}}